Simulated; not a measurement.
{"formula": "ScPSe", "space_group": "Pnma", "property": "electric field gradients and quadrupole couplings", "method": {"name": "r²SCAN", "program": "dft", "known_error": "In our tests on 74 crystals, 83 quadrupole couplings of various elements lay typically 10% from the measured ones, and within 25% four times in five, though small ones can be far off."}, "notes": ["The gradients are for atoms at rest. Vzz is the tensor's principal value of largest size. A coupling is the size of eQVzz/h, for the isotope's tabulated quadrupole moment Q (Stone, IAEA, INDC(NDS)-0833, 2021)."], "caution": "Some of these results are doubtful; see the notes after them.", "structure": {"cell": {"a": 6.842, "b": 3.602, "c": 8.954}, "sites": [["Sc", "4c", 0.2239, 0.25, 0.1641], ["P", "4c", 0.0933, 0.25, 0.4618], ["Se", "4c", 0.0812, 0.25, 0.8503]], "relaxed_in": "r²SCAN", "starting_structure": "a calculated one from the Alexandria database"}, "values": {"sites": {"Sc": {"Vzz_1e21_V_per_m2": -0.55, "asymmetry": 0.76, "Vzz_axis": "towards a neighbouring P", "isotope": "45Sc", "quadrupole_coupling_size_MHz": 2.92, "highest_NQR_line_MHz": 0.587}, "P": {"Vzz_1e21_V_per_m2": -10.2, "asymmetry": 0.56}, "Se": {"Vzz_1e21_V_per_m2": 3.79, "asymmetry": 0.26}}}, "ground_state": {"method": "r²SCAN", "program": "dft", "energy_above_hull_meV_per_atom": 71, "magnetic_order": "none"}, "notes_on_the_results": {"notes": ["At P and Se, a coarser mesh of k-points may change the gradient by up to a quarter, or by 0.04 × 10²¹ V/m² where it is small.", "The remaining notes are on the crystal's structure and ground state.", "The ground state's bands, in r²SCAN, touch or overlap only slightly, and that functional can close a real gap."]}, "run_times": {"this_property": ["r²SCAN single point with electric field gradients (12 atoms, 840 k-points): 12 s on 16 vCPUs (AMD EPYC).", "r²SCAN single point with electric field gradients (12 atoms, 400 k-points): 23 s on 4 vCPUs (AMD EPYC).", "Together these used 4.7 vCPU-minutes."]}}